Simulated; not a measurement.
{"property": "how strain changes a hop's barrier", "host": "hcp Ti", "formula": "Ti", "defect": "Pd on a site of Ti paired with a vacancy of Ti", "symbol": "Pd_Ti–v_Ti", "method": "Plane-wave PAW DFT, in a supercell of 96 sites with 4×4×3 k-points, Methfessel–Paxton smearing of 0.2 eV and the defect's own symmetry, at 0 K and without vibrations, dispersion or spin–orbit coupling. The starts are the lowest form and the highest saddle of the lowest path for long-range travel that a search with elastic bands had found in r²SCAN, without strain and with an older build. That path keeps the vacancy within 4.2 Å of the guest. PBEsol relaxed the atoms to 0.005 eV/Å without strain, and to 0.01 at each strain of the series. The saddle, to twice those forces, came from a minimum-mode search on 2×2×2 k-points that tested its curvature and order once but not its ends, and was mostly followed by relaxations across that mode and our own Newton steps along it. r²SCAN and RPBE each moved the atoms again, without strain. Each method has its own lattice and elastic constants, and its cutoff's middle is 390 eV in PBEsol, 450 eV in r²SCAN and 390 eV in RPBE. Each relaxed cell was searched for lower electronic states of that symmetry. A strained one starts from the unstrained structure and magnetic order, so another form may come lower under strain. Dipoles come from the stress less the perfect supercell's, averaged over the defect's own symmetry.", "known_error": "This kind missed its check against measurements. The main methods missed five measured migration volumes, all small and four of them in metals, by 93% of their mean size on average, and one in its sign. PBEsol came within 15% on average of ten activation volumes of diffusion in Cu, Ag, Au and Al, but those are mostly the vacancy's formation. Five interstitials' anisotropies at rest in bcc metals came within 4% on average, though four were measured only as one range. No compound or saddle's anisotropy was checked. The k-mesh suits the barrier and the migration volume, in which its error mostly cancels, but is coarse for each state's own relaxation volume and dipole. ", "definitions": "Strain and stress are positive in tension. The conventional cell's a lies along x and its b in the plane of x and y, and tensors are listed as xx, yy, zz, yz, xz and xy. The elastic dipole is minus the formation energy's slope in the strain, with the atoms' chemical potentials fixed. The relaxation volume is that energy's slope in the pressure, where 1 Å³ is 6.24 meV/GPa. It's the crystal's change of volume at a fixed number of sites. An atom's listed neighbours are only its nearest, and may leave out bonds that are over about a tenth longer. So these volumes and the series leave out the new site that a vacancy's atom may take elsewhere, which its formation volume and enthalpy would include. The barrier is the saddle's energy over the lowest form's, which needn't lie beside it, and leaves out the defect's formation. The migration dipole is the saddle's less the mean over the lowest form's orientations, and a positive migration volume means that pressure raises the barrier. Under biaxial strain the crystal is a film on the named plane with a free face, and under uniaxial stress a bar along the named direction with free sides, both by linear elasticity. Slopes are for the printed orientation under each equivalent plane or direction. The series takes at each sign the one that lowers the energy most, as if the defect could turn, and does so for the form and the saddle separately, so it gives the easiest copy of this hop, which needn't be enough for long-range travel. The barrier's slopes hold only while a strain splits the lowest form's orientations by less than kT.", "notes": ["In this host the slopes under biaxial strain or uniaxial stress may depend on the k-mesh. In three of eight repeats on a finer k-mesh in non-cubic metals, a single defect's slope under biaxial strain or uniaxial stress moved by 12 to 17%, while its volume held.", "Another form lay within 0.15 eV of the lowest, and could fall below it under strain.", "Another path's top lay within 0.15 eV of this saddle, and could come lower under strain.", "Without strain, one such path runs only within one plane, or any equivalent one, and the search found none as low that spreads further."], "host_crystal": {"space_group": "P6_3/mmc", "a_b_c_Å": {"PBEsol": [2.901, 2.901, 4.589], "r²SCAN": [2.935, 2.935, 4.637], "RPBE": [2.967, 2.967, 4.695]}, "volume_per_atom_Å3": {"PBEsol": 16.72, "r²SCAN": 17.3, "RPBE": 17.89}, "bulk_modulus_GPa": {"PBEsol": 120, "r²SCAN": 118, "RPBE": 106}, "elastic_constants_in_PBEsol_GPa": {"C11": 178, "C12": 95, "C13": 82, "C33": 201, "C44": 41, "C66": 41}}, "lowest_form": {"structure_in_PBEsol": {"point_group_within_0.04_Å": "m", "in_words": "One Pd has 11 Ti at 2.73 to 2.95 Å, and lies on a site of Ti, which in the perfect crystal has 12 neighbours at a mean 2.87 Å. A site of Ti, which in the perfect crystal has 12 neighbours at a mean 2.87 Å, is empty, with 11 Ti at 2.74 to 2.98 Å and 1 Pd at 2.81 Å from its middle.", "nearest_atoms_Å": ["Pd -0.73 0.42 -1.12", "Ti -0.59 2.03 1.08", "Ti -2.05 -0.50 1.08", "Ti 0.63 -2.05 -1.08", "Ti 2.09 0.48 -1.08", "Ti 0.74 -2.09 3.36", "Ti 2.18 0.41 3.36", "Ti -0.72 0.41 3.38", "Ti -0.73 2.07 -3.43", "Ti -2.16 -0.40 -3.43", "Ti 0.74 -0.43 -3.42", "Ti -2.21 2.90 -1.16", "Ti -3.62 0.46 -1.16", "Ti 2.23 -2.91 1.12", "Ti 3.63 -0.47 1.12", "Ti 0.79 2.95 -1.20", "Ti -2.16 -2.16 -1.20", "Ti 2.21 2.16 1.15", "Ti -0.77 -2.99 1.15"]}, "elastic_dipole_eV": {"PBEsol": [-8.6, -6.3, -9.4, -0.5, 0.8, 1.9], "r²SCAN": [-7.4, -5.8, -7.7, -0.5, 0.8, 1.3], "RPBE": [-7.2, -5.3, -8.3, -0.5, 0.8, 1.6]}, "relaxation_volume_Å3": {"PBEsol": -10.8, "r²SCAN": -9.5, "RPBE": -10.6}}, "saddle": {"structure_in_PBEsol": {"point_group_within_0.04_Å": "mm2", "in_words": "One Pd lies between the sites, with 1 Ti at 2.45 Å and 3 Ti at 2.68 to 2.78 Å. A site of Ti, which in the perfect crystal has 12 neighbours at a mean 2.87 Å, is empty, with 10 Ti at 2.71 to 2.93 Å and 1 Ti at 3.12 Å from its middle. A second has the same distances.", "nearest_atoms_Å": ["Pd -0.18 -0.10 0.00", "Ti -2.30 -1.33 0.00", "Ti 0.90 0.52 2.37", "Ti 0.90 0.52 -2.37", "Ti 2.20 -2.00 2.20", "Ti 2.20 -2.00 -2.20", "Ti -0.63 2.90 2.20", "Ti -0.63 2.90 -2.20", "Ti 2.23 1.29 0.00", "Ti -3.46 1.35 0.00", "Ti -0.56 -3.67 0.00", "Ti -0.65 -2.04 2.29", "Ti -0.65 -2.04 -2.29", "Ti -2.09 0.46 2.29", "Ti -2.09 0.46 -2.29", "Ti 3.69 -1.14 0.00", "Ti 0.86 3.76 0.00", "Ti -2.12 3.81 0.00", "Ti 2.24 -3.75 0.00"]}, "elastic_dipole_eV": {"PBEsol": [-4.5, -8.4, -8.8, 0.0, 0.0, 3.4], "r²SCAN": [-4.3, -7.7, -9.1, 0.0, 0.0, 3.0], "RPBE": [-3.2, -6.7, -7.1, 0.0, 0.0, 3.0]}, "relaxation_volume_Å3": {"PBEsol": -9.7, "r²SCAN": -9.6, "RPBE": -8.6}}, "hop": {"largest_moves_between_its_ends": "Pd by (-1.5, 2.5, 0.0) Å", "barrier_eV": {"PBEsol": 0.77, "r²SCAN": 0.88, "RPBE": 0.68}, "migration_dipole_eV": {"PBEsol": [2.9, -1.0, 0.6, 0.0, 0.0, 3.4], "r²SCAN": [2.3, -1.1, -1.4, 0.0, 0.0, 3.0], "RPBE": [3.1, -0.4, 1.2, 0.0, 0.0, 3.0]}, "migration_volume_Å3": {"PBEsol": 1.2, "r²SCAN": -0.1, "RPBE": 1.9}, "slopes_of_the_barrier": {"meV_per_%_of_biaxial_strain": {"(0 0 1)": {"PBEsol": -15, "r²SCAN": -23, "RPBE": -17}}, "meV_per_%_of_strain_under_uniaxial_stress": {"[1 0 0], [1 1 0]": {"PBEsol": -32, "r²SCAN": -31, "RPBE": -29}, "[0 1 0]": {"PBEsol": 51, "r²SCAN": 40, "RPBE": 43}}}, "classical_rates_with_an_assumed_prefactor_of_1e13_per_s": {"at_400_°C": {"log10_of_hops_per_s": {"PBEsol": 7.3, "r²SCAN": 6.4, "RPBE": 7.9}, "factor_at_1_GPa_of_pressure": {"PBEsol": 0.88, "r²SCAN": 1.0, "RPBE": 0.81}, "range_of_the_methods_in_decades": 1.5}}}, "agreement_of_the_methods": "Each of the defect's volumes and slopes has 3 methods. Of the 6 that aren't close to zero, they differ on the sign of 1 (the migration volume), and their range is a median 17% of the largest size.", "series_in_PBEsol": {"hydrostatic_pressure": {"volume_change_%": [-1.5, 0.0, 1.5], "pressure_GPa": [1.85, 0.0, -1.74], "lowest_form": {"mean_distance_from_Pd_to_its_11_nearest_Ti_Å": [2.832, 2.847, 2.862], "mean_distance_from_an_empty_site_of_Ti_to_its_neighbours_Å": [2.815, 2.834, 2.854]}, "saddle": {"mean_distance_from_Pd_to_its_3_nearest_Ti_Å": [2.594, 2.602, 2.61], "mean_distance_from_an_empty_site_of_Ti_to_its_neighbours_less_any_that_has_left_its_site_Å": [2.852, 2.87, 2.888]}, "barrier_eV": [0.778, 0.766, 0.752]}, "biaxial_strain_on_(0 0 1)": {"strain_%": [-2.0, -1.0, 0.0, 1.0, 2.0], "stress_GPa": [-4.26, -2.1, 0.0, 2.02, 3.93], "volume_change_per_unit_strain": 1.18, "lowest_form": {"mean_distance_from_Pd_to_its_11_nearest_Ti_Å": [2.825, 2.836, 2.847, 2.857, 2.867], "mean_distance_from_an_empty_site_of_Ti_to_its_neighbours_Å": [2.811, 2.823, 2.834, 2.845, 2.855]}, "saddle": {"mean_distance_from_Pd_to_its_3_nearest_Ti_Å": [2.61, 2.605, 2.602, 2.601, 2.604], "mean_distance_from_an_empty_site_of_Ti_to_its_neighbours_less_any_that_has_left_its_site_Å": [2.852, 2.861, 2.87, 2.878, 2.886]}, "barrier_eV": [0.777, 0.776, 0.766, 0.747, 0.715]}, "uniaxial_stress_along_[1 0 0]_unless_another_is_named": {"strain_%": [-1.0, 0.0, 1.0], "stress_GPa": [-1.24, 0.0, 1.11], "volume_change_per_unit_strain": 0.34, "lowest_form": {"direction": ["[1 0 0]", null, "[1 1 0]"], "mean_distance_from_Pd_to_its_11_nearest_Ti_Å": [2.843, 2.847, 2.848], "mean_distance_from_an_empty_site_of_Ti_to_its_neighbours_Å": [2.83, 2.834, 2.837]}, "saddle": {"direction": ["[0 1 0]", null, "[1 0 0]"], "mean_distance_from_Pd_to_its_3_nearest_Ti_Å": [2.618, 2.602, 2.61], "mean_distance_from_an_empty_site_of_Ti_to_its_neighbours_less_any_that_has_left_its_site_Å": [2.869, 2.87, 2.873]}, "barrier_eV": [0.738, 0.766, 0.769]}}, "run_times": ["PBEsol relaxation and search for lower states of the perfect supercell, in the DFT code (96 atoms): 50 s on 32 vCPUs (AMD EPYC).", "PBEsol relaxation and search for lower states, in the DFT code (95 atoms): 297 s on 32 vCPUs (AMD EPYC).", "PBEsol relaxations and searches for lower states under strain of the perfect supercell, in the DFT code, 5 runs (96 atoms): 106 to 193 s each on 32 vCPUs (AMD EPYC).", "PBEsol relaxations and searches for lower states under strain, in the DFT code, 3 runs (95 atoms): 704 to 3,830 s each on 32 vCPUs (Intel Xeon).", "PBEsol saddle search, in the DFT code (95 atoms): 287 s on 32 vCPUs (AMD EPYC).", "PBEsol saddle search and search for lower states, in the DFT code (95 atoms): 228 s on 32 vCPUs (AMD EPYC).", "PBEsol saddle searches and searches for lower states under strain, in the DFT code, 3 runs (95 atoms): 414 to 1,840 s each on 32 vCPUs (AMD EPYC, Intel Xeon).", "r²SCAN relaxation and search for lower states of the perfect supercell, in the DFT code (96 atoms): 77 s on 32 vCPUs (AMD EPYC).", "r²SCAN relaxation and search for lower states, in the DFT code (95 atoms): 3,052 s on 32 vCPUs (Intel Xeon).", "r²SCAN saddle search and search for lower states, in the DFT code (95 atoms): 1,344 s on 32 vCPUs (AMD EPYC).", "RPBE relaxation and search for lower states of the perfect supercell, in the DFT code (96 atoms): 51 s on 32 vCPUs (AMD EPYC).", "RPBE relaxation and search for lower states, in the DFT code (95 atoms): 1,039 s on 32 vCPUs (AMD EPYC).", "RPBE saddle search and search for lower states, in the DFT code (95 atoms): 294 s on 32 vCPUs (AMD EPYC)."]}